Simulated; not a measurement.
{"formula": "Al2S3", "space_group": "Cmc2_1", "property": "dielectric response", "method": {"name": "r²SCAN perturbation theory for the field, and r²SCAN+rVV10 finite displacements for the vibrations, at 0 K", "program": "dft", "known_error": "In our tests against measurements, in r²SCAN, electronic permittivities of main-group and closed-shell compounds were typically 4% too high (65 crystals), and static ones under 20 were 4% off (85, mostly measured at room temperature)."}, "notes": ["The indices and the reflectance, at normal incidence, hold well below the gap and above the vibrations, and the polarisability is by Clausius and Mossotti's relation. A single permittivity is a mean over directions, and the single index and the reflectance follow from the mean electronic permittivity. The principal indices are listed lowest first, and the birefringence is their spread.", "Tensors have x along a and y in the plane of a and b, and a Born tensor is that of the atom at its site's listed position, with a row for each direction of the field. An element's sites are numbered in the structure's order.", "The listed frequencies are harmonic, at Γ and transverse, with each degenerate set given once. Stability away from Γ wasn't calculated.", "The static permittivity is for a cell that keeps its shape, so it leaves out any part from a piezoelectric strain.", "The remaining notes are on the crystal's structure and ground state.", "The gap in r²SCAN+rVV10 is typically 20 to 30% too narrow, by our tests."], "caution": "The crystal's structure or ground state is in some doubt; see the notes after the results.", "structure": {"cell": {"a": 3.592, "b": 18.601, "c": 5.858}, "sites": [["Al", "4a", 0, 0.1184, 0], ["Al", "4a", 0, 0.33, 0.0665], ["S", "4a", 0, 0.1134, 0.3766], ["S", "4a", 0, 0.2251, 0.8042], ["S", "4a", 0, 0.4322, 0.3374]], "relaxed_in": "r²SCAN+rVV10", "starting_structure": "a calculated one from the Alexandria database"}, "values": {"static_permittivity": 8.97, "electronic_permittivity": 5.06, "ionic_permittivity": 3.9, "refractive_index": 2.25, "principal_refractive_indices": [2.101, 2.294, 2.348], "birefringence": 0.247, "reflectance_below_the_gap": 0.148, "electronic_polarisability_Å3_per_formula_unit": 13.4, "static_permittivity_tensor": [[9.63, 0, 0], [0, 6.18, 0], [0, 0, 11.1]], "electronic_permittivity_tensor": [[5.26, 0, 0], [0, 4.41, 0], [0, 0, 5.51]], "born_charges_e": [{"site": "Al1", "mean": 2.47, "tensor": [[2.67, 0, 0], [0, 1.7, -0.02], [0, -0.24, 3.04]]}, {"site": "Al2", "mean": 3.03, "tensor": [[3.5, 0, 0], [0, 2.3, 0.38], [0, 0.24, 3.27]]}, {"site": "S1", "mean": -1.86, "tensor": [[-1.96, 0, 0], [0, -1.04, -0.32], [0, -0.32, -2.57]]}, {"site": "S2", "mean": -1.96, "tensor": [[-1.92, 0, 0], [0, -1.84, -0.22], [0, -0.3, -2.11]]}, {"site": "S3", "mean": -1.68, "tensor": [[-2.29, 0, 0], [0, -1.12, -0.15], [0, -0.22, -1.63]]}], "infrared_active_frequencies_cm-1": [85, 102, 161, 163, 167, 192, 208, 229, 229, 278, 283, 319, 331, 340, 350, 396, 408, 440, 451, 472, 508, 517], "permittivity_that_each_adds": [0.0, 0.0, 0.0, 0.02, 0.01, 0.08, 0.22, 0.2, 0.0, 0.21, 1.21, 0.03, 0.02, 0.02, 0.85, 0.06, 0.01, 0.3, 0.36, 0.0, 0.29, 0.0], "other_optical_frequencies_cm-1": [83, 158, 212, 345, 451], "highest_polar_longitudinal_frequency_cm-1": 563}, "ground_state": {"method": "r²SCAN+rVV10", "program": "dft", "energy_above_hull_meV_per_atom": 15, "magnetic_order": "none"}, "notes_on_the_results": {"notes": ["Light that passes straight through the layers has indices of 2.294 and 2.348, which differ by 0.053.", "For a field straight across the layers the static permittivity is 6.18. Of the 3.90 that the ions add to the mean permittivity, 1.21 comes from the vibration at 283 cm⁻¹ (kinetic energy 56% S and 44% Al), 0.85 from that at 350 cm⁻¹ (60% Al and 40% S) and 0.36 from that at 451 cm⁻¹ (50% Al and 50% S). The lowest vibration that adds 0.1 or more is at 208 cm⁻¹ (91% S), and adds 0.22. The polar vibrations' mean frequency, weighted by what each adds and taken over inverse squares, is 306 cm⁻¹.", "The lowest optical vibration's kinetic energy is 55% S and 45% Al, and the highest one's 70% Al and 30% S.", "The remaining notes are on the crystal's structure and ground state.", "The crystal lies 15 meV per atom above another structure of this formula, one from the Materials Project in space group I4_1/amd."]}, "run_times": {"this_property": ["r²SCAN+rVV10 finite-difference Γ-point phonons with their ground state (10 atoms, 60 k-points): 17 s on 16 vCPUs (AMD EPYC).", "r²SCAN DFPT permittivity and Born charges with their ground state (10 atoms, 60 k-points, further k-points of its own for the field's response): 11 s on 16 vCPUs (Intel Xeon).", "Together these used 7.5 vCPU-minutes."]}}